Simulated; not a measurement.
{"formula": "AgIn3As2Se2", "space_group": "P-4m2", "property": "surface energy and work function", "of": {"face": "(1 0 1)", "terminations": ["As, with In at 0.50 Å, As at 1.01 Å and In at 1.51 Å beneath it as cut", "Ag, with Se at 0.51 Å beneath it as cut"]}, "method": {"name": "r²SCAN+rVV10 on a slab", "program": "dft", "known_error": "In our r²SCAN tests, work functions were 0.2 eV too low on average and up to 0.7 (37 faces of 16 crystals), and five elements' mean surface energies within 21% of measurement; compounds' are untested."}, "notes": ["The surface stress is rough: in our test on one face of a metal, it went from 0.8 to 1.9 N/m with the mesh and the thickness.", "The cut breaks 3.6 In–As (2.62 to 2.63 Å), 1.8 Ag–Se (2.63 Å) and 1.8 In–Se (2.62 Å) bonds per nm², for the two new faces together.", "The slab's two sides differ, so its energy and stress are their means, and any pair of numbers is in the order of the terminations.", "The slab is bare and stoichiometric. A learned potential (PET-OMat) chose its cut and starting positions, from which r²SCAN+rVV10 relaxed it, with its middle held. A reconstruction may have been missed, and no other thickness was tried.", "The remaining notes are on the crystal's structure and ground state.", "r²SCAN+rVV10 puts Cu's and Ag's filled d levels too high, so such a compound's gap is typically 0.6 to 1.1 eV too narrow, and can close."], "caution": "Some of these results are doubtful; see the notes after them.", "values": {"mean_surface_energy_J_per_m2": 0.76, "work_function_eV": [5.77, 4.95], "mean_tensile_surface_stress_averaged_over_directions_N_per_m": 0.4, "outer_atoms_move_out_from_slab_middle_A": [{"As": 0.21}, {"Ag": -0.78}]}, "structure": {"cell": {"a": 4.267, "c": 12.253}, "sites": [["Ag", "1a", 0, 0, 0], ["In", "1d", 0, 0, 0.5], ["In", "2f", 0.5, 0.5, 0.2507], ["As", "2g", 0, 0.5, 0.375], ["Se", "2g", 0, 0.5, 0.8741]], "relaxed_in": "r²SCAN+rVV10", "starting_structure": "a calculated one, made by putting other elements into a structure from the Materials Project or the Crystallography Open Database and relaxing it with the learned potential PET-OMat", "slab": {"atoms": 24, "thickness_A": 12.1, "surface_cell": {"a": 4.27, "b": 12.97, "gamma": 90.0}}}, "ground_state": {"method": "r²SCAN+rVV10", "program": "dft", "energy_above_hull_meV_per_atom": 11, "magnetic_order": "none"}, "notes_on_the_results": {"notes": ["Relaxing moves In atoms by up to 1.6 Å, so the values are of a face that has rearranged, and may no longer end as it was cut.", "Another cut of this face gives 0.71 J/m², as the mean of its two sides."]}, "run_times": {"this_property": ["The learned potential PET-OMat, first guess at the structure, which DFT may not use (8 atoms): 13 s on 4 vCPUs (AMD EPYC).", "The learned potential PET-OMat, screening and relaxations of candidate slabs, 3 runs (at most 112 atoms): from 39 s (1 face) to 2.2 min (14 faces) on 16 vCPUs, summing to 4.1 min.", "r²SCAN+rVV10 relaxation in a fixed cell (16 atoms, 36 k-points, cell with vacuum, 5 steps): 13 s on 16 vCPUs (AMD EPYC).", "r²SCAN+rVV10 single point (16 atoms, 81 k-points, cell with vacuum): 20 s on 16 vCPUs (Intel Xeon).", "r²SCAN+rVV10 single point (16 atoms, 486 k-points): 91 s on 4 vCPUs (Intel Xeon 6975P-C).", "r²SCAN+rVV10 single point with band energies (16 atoms, 81 k-points, bands at 10 k-points, cell with vacuum): 96 s on 4 vCPUs (Intel Xeon Platinum 8124M).", "r²SCAN+rVV10 relaxation in a fixed cell (24 atoms, 27 k-points, cell with vacuum, 5 steps): 6 s on one H100 GPU.", "r²SCAN+rVV10 relaxation in a fixed cell, 2 runs (24 atoms, 27 k-points, cell with vacuum): 68 s (8 steps) and 1.9 min (12 steps) on 16 vCPUs (AMD EPYC).", "r²SCAN+rVV10 single point, 5 runs: from 20 s (8 atoms, 1,040 k-points) to 59 s (24 atoms, 65 k-points, cell with vacuum) on 16 vCPUs (AMD EPYC), summing to 3.7 min.", "Together these used 3.3 vCPU-hours and 6 s of an H100.", "These runs were for 4 cuts of its faces together."]}}